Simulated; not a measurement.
{"property": "binding energies and charge levels of a defect pair", "host": "β-Ga₂O₃", "formula": "Ga2O3", "space_group": "C2/m", "defect": "Be on a site of Ga next to Fe on a site of Ga", "symbol": "Be_Ga–Fe_Ga", "method": "The defects' values and the gaps are calculated by DFT, and not measured. The main ones are the hybrid HSE06's, with PBE0's and r²SCAN's beside them where those were obtained. The program is the DFT code, a plane-wave PAW code, at 420 eV, with one mean-value k-point in each supercell. In every functional the cell is held at r²SCAN's lattice, and the host's sites and the distances between them are r²SCAN's. At each charge r²SCAN relaxed many starts in the small cell (sites, bonds made or broken, spins and random moves), and the best of those in the main cell. HSE06 then relaxed the best few at the charges that might be stable, with further starts where a carrier might settle on one atom. PBE0, whose gap is wider, relaxed HSE06's lowest states again. Charged cells have Kumagai and Oba's correction (Phys. Rev. B 89, 195205), by our own code, with the static permittivity. Band edges are the perfect crystal's in the same functional, a hybrid's from a coarse mesh plus r²SCAN's change to a fine one, and they aren't shifted to the measured gap. As a check of the size, r²SCAN's lowest structures were relaxed again in the large cell. There is no spin–orbit coupling, dispersion term or vibrational energy. Each run's spin is collinear and fixed. Open shells with no net spin were tried only on dangling bonds in a covalent crystal, or where some moments had turned over by themselves. Holes on separate anions were mostly tried only with parallel spins, so their net spin is undecided.", "known_error": "Against 60 measured levels of pairs, most of them in Si and none a deep one in an oxide, this method's HSE06 missed by 0.09 eV on average and by at most 0.42, so close levels or spins may be in the wrong order, and 14 of the 60 came out metastable or at or beyond a band's edge. Against 18 measured binding energies HSE06 missed by 0.21 eV on average and by at most 0.74, nearly always binding too strongly. Other functionals' values weren't checked against measurements. Levels in wide-gap oxides and nitrides are probably less sure, since they move with the share of exact exchange. The large cell moved about 95% of r²SCAN's levels and bindings by 0.09 eV or less, though it tends to move a layered host's further. Searching 61 defects again, with three times the random moves, found a lower state in HSE06 for 5 of them, by 0.2 to 0.5 eV, and at 7 of 183 stable charges.", "definitions": "The two parts are nearest neighbours of their kinds of site, and an interstitial lies beside its partner or on an atom beside it. A binding energy is the separate parts' energy less the pair's, so it's positive where they attract. At a fixed charge the parts share it in the cheapest way that their counted states allow, which may leave a hole (h⁺) or an electron (e⁻) to the crystal. At a given Fermi level each has its own stable charge, and electrons come and go at that level. A neutral defect is the lowest of its neutral state and its charged ones with their carriers given to the crystal, at the band's edge or self-trapped. Each charge has the lowest sites, shape and spin that were found for it, so a level may join states on unlike sites. Levels are thermodynamic. Stable charges, structures and unlabelled values are HSE06's. A level at or just beyond an edge is of a localised state, and may lie inside the real gap, above all where HSE06's is too narrow. Another functional's values are for the same charges, from its own valence band, and may lie outside its own gap. They're left out where no such state was obtained in it, or its lowest isn't counted. A state isn't counted if a carrier has over 30% of its weight spread on the far half of the atoms, so shallow, hydrogen-like levels are missing, and such a donor or acceptor shows as charged across the gap. Nor is one in which the host breaks down at an extreme charge, by joining its anions with more holes than the parts bring or by further atoms leaving their sites, though most that have a milder charge's shape do count, as do most pairs with v_O at +2. Such states weren't searched in full. A state's energy is its cell's less the perfect cell's, with its electrons exchanged at the valence band's top and no reservoir for its atoms. Its nearest atoms are in Å from its middle. An atom's moment is the spin in its share of the cell, which can be a neighbour's dangling bond's. A small v is a vacancy.", "notes_with_values_in_HSE06_unless_they_name_another_method": ["Some of these results are doubtful; see the notes after them."], "band_gap_eV": {"HSE06": 4.18, "PBE0": 4.9, "r2SCAN": 3.03}, "binding_energies": {"at_fixed_charge": [{"reaction": "Be_Ga(0) + Fe_Ga(+1) → Be_Ga–Fe_Ga(+1)", "binding_eV": {"HSE06": 0.37, "PBE0": 0.36, "r2SCAN": 0.88, "r2SCAN_in_the_large_cell": 0.88}}, {"reaction": "Be_Ga(0) + Fe_Ga(0) → Be_Ga–Fe_Ga(0)", "binding_eV": {"HSE06": 0.17, "PBE0": 0.16, "r2SCAN": 0.76, "r2SCAN_in_the_large_cell": 0.76}}, {"reaction": "Be_Ga(-1) + Fe_Ga(0) → Be_Ga–Fe_Ga(-1)", "binding_eV": {"HSE06": 0.06, "PBE0": 0.06, "r2SCAN": 0.08, "r2SCAN_in_the_large_cell": 0.08}}, {"reaction": "Be_Ga(-1) + Fe_Ga(-1) → Be_Ga–Fe_Ga(-2)", "binding_eV": {"HSE06": -0.3, "PBE0": -0.3, "r2SCAN": -0.29}}], "by_fermi_level_in_HSE06": [{"fermi_level": "the host's own trapped hole's", "reaction": "Be_Ga(+1) + Fe_Ga(+1) + e⁻ → Be_Ga–Fe_Ga(+1)", "doubt": "Undecided, since in HSE06 it would move by -0.8 eV with the rearranged states that aren't counted.", "binding_eV": {"HSE06": 0.06}}, {"fermi_level": "mid-gap", "reaction": "Be_Ga(-1) + Fe_Ga(0) → Be_Ga–Fe_Ga(-1)", "binding_eV": {"HSE06": 0.06}}, {"fermi_level": "the conduction band's bottom", "reaction": "Be_Ga(-1) + Fe_Ga(-1) → Be_Ga–Fe_Ga(-2)", "binding_eV": {"HSE06": -0.3}}], "between_neutral_defects_in_HSE06": {"binding_eV": {"HSE06": 0.17}, "with_their_carriers_in_the_crystal": []}}, "stable_charges_in_HSE06": [1, 0, -1, -2], "charge_transition_levels": [{"transition": "(+1/0)", "above_valence_band_eV": {"HSE06": 0.84, "PBE0": 1.22, "r2SCAN": 0.71, "r2SCAN_in_the_large_cell": 0.7}, "below_conduction_band_in_HSE06_eV": 3.34}, {"transition": "(0/-1)", "above_valence_band_eV": {"HSE06": 1.31, "PBE0": 1.69, "r2SCAN": 1.07, "r2SCAN_in_the_large_cell": 1.07}, "below_conduction_band_in_HSE06_eV": 2.88}, {"transition": "(-1/-2)", "above_valence_band_eV": {"HSE06": 4.15, "PBE0": 4.53, "r2SCAN": 3.56}, "below_conduction_band_in_HSE06_eV": 0.03}], "parts_alone": {"Be_Ga": {"stable_charges_in_HSE06": [1, 0, -1], "charge_transition_levels": [{"transition": "(+1/0)", "above_valence_band_eV": {"HSE06": 0.55, "PBE0": 0.94, "r2SCAN": -0.1, "r2SCAN_in_the_large_cell": -0.08}, "below_conduction_band_in_HSE06_eV": 3.63}, {"transition": "(0/-1)", "above_valence_band_eV": {"HSE06": 1.2, "PBE0": 1.59, "r2SCAN": 0.4, "r2SCAN_in_the_large_cell": 0.39}, "below_conduction_band_in_HSE06_eV": 2.99}]}, "Fe_Ga": {"stable_charges_in_HSE06": [1, 0, -1], "charge_transition_levels": [{"transition": "(+1/0)", "above_valence_band_eV": {"HSE06": 0.64, "PBE0": 1.02, "r2SCAN": 0.58, "r2SCAN_in_the_large_cell": 0.58}, "below_conduction_band_in_HSE06_eV": 3.54}, {"transition": "(0/-1)", "above_valence_band_eV": {"HSE06": 3.79, "PBE0": 4.17, "r2SCAN": 3.19, "r2SCAN_in_the_large_cell": 3.18}, "below_conduction_band_in_HSE06_eV": 0.39}]}}, "states": [{"method": "HSE06", "charge": 1, "stable_for_fermi_levels_eV": [0.0, 0.84], "net_spin_μB": 3, "structure": "One Be lies 0.54 Å from a 4-fold site of Ga, with 3 O at 1.56 to 1.60 Å. One Fe lies on a 6-fold site of Ga, with 6 O at 1.66 to 2.03 Å. Those two atoms are 3.79 Å apart. Its largest moments, in μB, are 2.57 on Fe and 0.40 on O.", "energy_eV": {"HSE06": 2995.671}, "of_which_Kumagai_Oba_correction_eV": 0.064, "nearest_atoms": ["Be 0.13 -0.75 1.74", "Fe -0.13 0.75 -1.74", "O 0.90 -2.09 1.52", "O 0.93 0.59 1.55", "O -1.25 -0.74 2.53", "O -0.41 -0.52 -0.70", "O -0.41 2.14 -0.61", "O 1.71 0.77 -1.44", "O -1.94 0.79 -2.34", "O 0.05 -0.65 -3.12", "O 0.04 2.24 -3.10"], "next_state_found": {"method": "HSE06", "higher_by_eV": {"HSE06": 0.19}, "net_spin_μB": 3, "structure": "One Be lies 0.56 Å from a 4-fold site of Ga, with 3 O at 1.56 to 1.57 Å. One Fe lies on a 6-fold site of Ga, with 6 O at 1.77 to 1.94 Å. Those two atoms are 3.86 Å apart. Its largest moments, in μB, are 2.90 on Fe."}}, {"method": "HSE06", "charge": 0, "stable_for_fermi_levels_eV": [0.84, 1.31], "net_spin_μB": 4, "structure": "One Fe lies on a 6-fold site of Ga, with 6 O at 1.70 to 2.09 Å. One Be lies 0.48 Å from a 4-fold site of Ga, with 3 O at 1.57 to 1.61 Å. Those two atoms are 3.71 Å apart. Its largest moments, in μB, are 3.54 on Fe and 0.13 on O.", "energy_eV": {"HSE06": 2996.511}, "of_which_Kumagai_Oba_correction_eV": 0, "nearest_atoms": ["Fe -0.13 0.73 -1.70", "Be 0.13 -0.73 1.70", "O 0.93 0.61 1.58", "O 0.90 -2.09 1.54", "O -1.25 -0.75 2.53", "O -0.42 -0.58 -0.66", "O 1.78 0.76 -1.39", "O -0.46 2.25 -0.53", "O 0.04 2.21 -3.06", "O -2.03 0.76 -2.39", "O 0.04 -0.77 -3.15"], "next_state_found": {"method": "HSE06", "higher_by_eV": {"HSE06": 0.16}, "net_spin_μB": 6, "structure": "One Fe lies on a 6-fold site of Ga, with 6 O at 1.93 to 2.14 Å. One Be lies on a 4-fold site of Ga, with 4 O at 1.61 to 1.92 Å. Those two atoms are 3.60 Å apart. Its largest moments, in μB, are 4.29 on Fe, 0.98 on O, 0.15 on O, 0.14 on O, 0.11 on O and 0.10 on O."}}, {"method": "HSE06", "charge": -1, "stable_for_fermi_levels_eV": [1.31, 4.15], "net_spin_μB": 5, "structure": "One Fe lies on a 6-fold site of Ga, with 6 O at 1.91 to 2.26 Å. One Be lies on a 4-fold site of Ga, with 4 O at 1.64 to 1.81 Å. Those two atoms are 3.17 Å apart. Its largest moments, in μB, are 4.28 on Fe, 0.20 on O, 0.14 on O and 0.10 on O.", "energy_eV": {"HSE06": 2997.819}, "of_which_Kumagai_Oba_correction_eV": 0.207, "nearest_atoms": ["Fe -0.10 0.73 -1.40", "Be 0.10 -0.73 1.40", "O 0.97 -2.10 1.67", "O 0.97 0.65 1.66", "O -0.37 -0.75 -0.22", "O -1.24 -0.73 2.62", "O -0.43 2.33 -0.36", "O 1.86 0.79 -1.22", "O -2.00 0.79 -2.23", "O 0.07 -0.75 -2.93", "O 0.06 2.36 -2.96"], "next_state_found": {"method": "HSE06", "higher_by_eV": {"HSE06": 0.05}, "net_spin_μB": 5, "structure": "One Be lies on a 4-fold site of Ga, with 4 O at 1.64 to 1.84 Å. One Fe lies on a 6-fold site of Ga, with 6 O at 1.95 to 2.14 Å. Those two atoms are 3.27 Å apart. Its largest moments, in μB, are 4.30 on Fe, 0.14 on O, 0.14 on O and 0.13 on O."}}, {"method": "HSE06", "charge": -2, "stable_for_fermi_levels_eV": [4.15, 4.18], "net_spin_μB": 4, "structure": "One Be lies on a 4-fold site of Ga, with 4 O at 1.59 to 1.87 Å. One Fe lies on a 6-fold site of Ga, with 6 O at 1.99 to 2.23 Å. Those two atoms are 3.19 Å apart. Its largest moments, in μB, are 3.68 on Fe.", "energy_eV": {"HSE06": 3001.971}, "of_which_Kumagai_Oba_correction_eV": 0.723, "nearest_atoms": ["Be -1.37 -0.75 -0.32", "Fe 1.37 0.75 0.32", "O -0.58 0.61 -0.04", "O -0.51 -2.12 -0.02", "O -1.85 -0.76 -1.93", "O -2.73 -0.76 0.97", "O 1.89 2.39 -0.86", "O 1.95 -0.87 -0.87", "O 3.39 0.78 1.09", "O 1.32 -0.88 1.80", "O 1.32 2.42 1.80"], "next_state_found": {"method": "HSE06", "higher_by_eV": {"HSE06": 0.08}, "net_spin_μB": 4, "structure": "One Be lies on a 4-fold site of Ga, with 4 O at 1.66 to 1.73 Å. One Fe lies on a 6-fold site of Ga, with 6 O at 2.00 to 2.25 Å. Those two atoms are 3.41 Å apart. Its largest moments, in μB, are 3.68 on Fe."}}], "search": {"charges_tried": [-3, -2, -1, 0, 1, 2], "r2SCAN_relaxations_in_the_small_cell": 371, "r2SCAN_relaxations_in_the_main_cell": 43, "HSE06_relaxations": 44}, "host_crystal": {"lattice": "relaxed in r²SCAN", "primitive_cell_Å": ["0.0000 3.0389 0.0000", "-1.3883 0.0000 5.6397", "6.1273 -1.5195 0.0024"], "atoms_Å": ["Ga 0.7000 0.0000 1.6630", "Ga 4.0390 1.5195 3.9792", "Ga 3.9246 0.0000 1.0480", "Ga 0.8144 1.5195 4.5941", "O 1.1667 0.0000 3.4363", "O 3.5723 1.5195 2.2059", "O 2.0360 0.0000 0.3591", "O 2.7030 1.5195 5.2830", "O 5.0319 0.0000 4.2674", "O -0.2929 1.5195 1.3748"], "static_permittivity_in_r2SCAN_xx_yy_zz": [10.2, 10.4, 12.2], "supercells": {"small": {"atoms": 80, "nearest_image_Å": 9.5}, "main": {"atoms": 170, "nearest_image_Å": 12.6, "matrix": [[-2, -2, -1], [-4, 1, 0], [1, -1, -2]], "k_point": [0.23, -0.188, -0.083]}, "large": {"atoms": 340, "nearest_image_Å": 16.3}}}, "notes_on_the_results": {"notes_with_values_in_HSE06_unless_they_name_another_method": ["Be_Ga(+2) has a state in which atoms of the host have joined or left their sites to take the further holes, which isn't counted. It would lie under the less positive charges for a Fermi level below 0.79 eV.", "Fe_Ga(+1) has another spin within 0.1 eV, so its spin is undecided.", "In HSE06 the host traps a hole by itself, 0.24 eV from the band's edge, so a further one that a defect holds no more than 0.05 eV deeper isn't counted."]}, "run_times": ["search of many r²SCAN relaxations, four at a time, in the small cell, 8 runs (80 atoms): 846 to 3,034 s each on 16 vCPUs (AMD EPYC).", "r²SCAN relaxation, in the main cell, 45 runs: 52 to 375 s each on 8 vCPUs (AMD EPYC, Intel Xeon).", "HSE06 band edges, in the primitive cell (10 atoms): 16 s on 32 vCPUs (AMD EPYC).", "r²SCAN band edges, in the primitive cell, 2 runs (10 atoms): 4 to 44 s each on 32 vCPUs (AMD EPYC).", "HSE06 relaxation, in the main cell, 45 runs: 7 to 28 s each on one H100.", "r²SCAN relaxation, in the large cell: 58 s on 32 vCPUs (AMD EPYC).", "r²SCAN relaxation, in the large cell, 5 runs: 9 to 14 s each on one H100.", "PBE0 relaxation, in the main cell, 6 runs: 7 to 12 s each on one H100.", "PBE0 band edges, in the primitive cell (10 atoms): 13 s on 32 vCPUs (AMD EPYC)."]}